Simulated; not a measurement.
{"formula": "Mg2CoCr3S8", "space_group": "R-3m", "property": "refractive index and optical absorption", "method": {"name": "r²SCAN by independent particles, moved to HSE06's gap, without excitons, local fields, phonons or spin–orbit coupling", "program": "dft"}, "notes": ["In a magnet one shift for all transitions is crude, and those within an ion's own shell, which colour many such crystals, are missing.", "HSE06 can open a false gap in a magnetic chalcogenide, pnictide or intermetallic compound of V, Cr, Fe, Co or Ni that is really a metal, or make a real gap far too wide: in one of our tests three times the measured one.", "The onsets share the error of HSE06's gap. In our tests on 44 magnetic insulators of 3d metals, HSE06 missed the measured gap, mostly an edge of absorption, by 0.7 eV on average, and was usually too wide.", "The remaining notes are on the crystal's structure and ground state.", "r²SCAN can choose the wrong magnetic order, or give one to a crystal that really has none."], "caution": "Some of these results are doubtful; see the notes after them.", "values": {"refractive_index_at_long_wavelengths": 2.66, "electronic_permittivity": 7.06, "refractive_index_at_589_nm": 2.93, "refractive_index_at_589_nm_by_polarisation": {"across c": 2.89, "along c": 3.0}, "birefringence_at_long_wavelengths": 0.064, "birefringence_at_589_nm": 0.11, "abbe_number": null, "onset_of_direct_absorption_at_1_per_μm_eV": 2.39, "onset_above_band_gap_eV": 0.41, "onset_of_direct_absorption_at_10_per_μm_eV": 2.94, "direct_absorption_at_589_nm_per_μm": 0, "efficiency_of_an_ideal_solar_cell_0.5_μm_thick_by_direct_absorption_percent": 11.7}, "structure": {"cell": {"a": 7.137, "c": 17.413}, "sites": [["Mg", "6c", 0, 0, 0.3748], ["Co", "3a", 0, 0, 0], ["Cr", "9d", 0.5, 0, 0.5], ["S", "6c", 0, 0, 0.2374], ["S", "18h", 0.146, 0.854, 0.0841]], "relaxed_in": "r²SCAN", "starting_structure": "a calculated one from the Materials Project"}, "ground_state": {"method": "r²SCAN", "program": "dft", "energy_above_hull_meV_per_atom": 37, "magnetic_order": "antiferromagnetic"}, "notes_on_the_results": {"notes": ["The shift to HSE06's gap, of 1.05 eV, is probably set by d or f levels. It would then be false for the other transitions, and this spectrum far from the real one.", "Every transition is moved up by 1.05 eV, which makes the least direct gap 2.26 eV, as in HSE06. The band gap in HSE06 is 1.98 eV, and without phonons nothing is absorbed between the two.", "The transition across r²SCAN's least direct gap is forbidden or nearly so: its Kane energy 2|p|²/m is under 0.01 eV. The first transition at that point whose mean Kane energy is 1 eV or more lies 1.77 eV higher.", "The polarisations' onsets lie close together: their spread, from where one reaches 1 per μm to where all do, is 0.01 eV.", "Up to 9 eV, the mean ε₂, smoothed by 0.1 eV, has peaks of 9.2 at 4.0 eV and 8.3 at 5.5 eV.", "The mean index rises by 0.3218 from 656 to 486 nm, for an Abbe number of 6.0, which doesn't count, since the crystal absorbs at or near those wavelengths.", "Sunlight (AM1.5G) offers 14.9 mA/cm² above the band gap of 1.98 eV, of which a film 500 nm thick on a mirror, with no reflection at its front, absorbs 7.6 by direct transitions. With only the radiative loss of a perfect absorber with that gap, a film's efficiency would be 11.7%.", "If this gap lies between the filled and the empty d levels of Co, HSE06 may overstate it, since in pyrite it sets such levels over 1 eV farther apart than GW does (Zhang and Jiang, 2021, Front. Chem. 9, 747972). The onsets would then be too high, and the index too low.", "The remaining notes are on the crystal's structure and ground state.", "Without a U, the gap in r²SCAN of a compound with moments on an open d shell can be several times too narrow."], "on_the_method": {"known_error": "In our test on pyrite, in which so large a shift was set by d levels, this method put the edge of absorption over 1 eV too high."}}, "run_times": {"this_property": ["HSE06 single point with band energies (28 atoms, 16 k-points, bands at 4 k-points, spin-polarised): 69 s on 16 vCPUs (AMD EPYC).", "r²SCAN single point with independent-particle optics (28 atoms, 98 k-points, 268 bands, k·p interpolation between the k-points, spin-polarised): 96 s on 16 vCPUs (AMD EPYC).", "r²SCAN single point with independent-particle optics (28 atoms, 98 k-points, 1 k-point for the optics, 79 empty bands, spin-polarised): 31 s on 16 vCPUs (AMD EPYC).", "Together these used 52 vCPU-minutes."]}}